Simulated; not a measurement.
{"formula": "Na2BeB2O5", "space_group": "C2/c", "property": "point defect", "of": {"defect": "interstitial O"}, "method": {"name": "HSE06 supercell at one k-point, with the atoms held where r²SCAN left them after a search in PBEsol, and corrected for its size", "program": "VASP 6.6.1, with our DFT code for the band gap and the permittivities, and pydefect 0.10.1 for the correction"}, "notes": ["Charges from +2 to −2 were calculated, in a supercell of 80 atoms whose images lie 9.7 Å apart. There, at one mean-value k-point, away from Γ, VASP relaxed 16 defect structures with PBEsol, and then, with r²SCAN, the best at each charge that the defect held. A relaxation stops, often at its first step in the second functional, once it is predicted to gain under 4 meV more in the first or 8 meV in the second, and that gain is counted. One that runs out of steps may have up to 50 meV left. The size correction (after Kumagai and Oba) uses a static permittivity of 4.6 to 6.1 by axis.", "Each charge's spin was chosen at a k-point that splits degenerate levels, and in PBEsol unless another came close there, so a higher one may be the true one. Only its likeliest places were calculated, so a lower one may have been missed. Only the nearest neighbours are listed, so longer bonds may be left out.", "The remaining notes are on the crystal's structure and ground state.", "The gap in r²SCAN is typically 20 to 30% too narrow, by our tests."], "caution": "Some of these results are doubtful; see the notes after them.", "values": {"host_band_gap_eV": 6.76, "stable_charges": [1, 0, -1, -2], "transition_levels": [{"charges": "+1/0", "above_valence_band_eV": 0.33, "below_conduction_band_eV": 6.43}, {"charges": "0/-1", "above_valence_band_eV": 3.22, "below_conduction_band_eV": 3.54}, {"charges": "-1/-2", "above_valence_band_eV": 3.24, "below_conduction_band_eV": 3.52}]}, "structure": {"cell": {"a": 5.782, "b": 8.143, "c": 8.868, "beta": 100.28}, "sites": [["Na", "8f", 0.0148, 0.1948, 0.0749], ["Be", "4e", 0, 0.7904, 0.25], ["B", "8f", 0.1652, 0.4928, 0.6768], ["O", "4e", 0, 0.4267, 0.25], ["O", "8f", 0.1559, 0.3277, 0.6588], ["O", "8f", 0.1697, 0.0888, 0.8722]], "relaxed_in": "r²SCAN", "starting_structure": "a measured one from the Crystallography Open Database"}, "ground_state": {"method": "r²SCAN", "program": "our DFT code", "energy_above_hull_meV_per_atom": 0, "magnetic_order": "none"}, "notes_on_the_results": {"notes": ["VASP then ran HSE06 on five of the defect's structures and on the perfect cell, with the atoms held. Those are the states that were stable in r²SCAN or might become so, and the hybrid hasn't tested any other charge. The valence-band top is the perfect cell's highest level, moved by r²SCAN's step from its k-point to the true top, and the gap of 6.8 eV is HSE06's by our DFT code.", "As the Fermi level rises through the gap, the defect's charge goes from +1 to 0, then −1, then −2. (+1/0) lies 0.33 eV above the valence-band top and 6.43 eV below the conduction-band bottom. (0/−1) lies 3.22 eV above the valence-band top and 3.54 eV below the conduction-band bottom. (−1/−2) lies 3.24 eV above the valence-band top and 3.52 eV below the conduction-band bottom.", "Counting from the valence-band top, the study from r²SCAN's energies, in the same gap, has (+1/0) at 0.38 eV; (0/−1) at 2.99 eV; (−1/−2) at 3.43 eV.", "At a charge of −2, it has 2 B at 1.47 Å. At a charge of −1, with one unpaired electron and 51% of the atoms' spin on one O, it has 2 B at 1.50 Å. At a charge of 0, it has 1 B at 1.49 Å, 1 O at 1.53 Å and 1 Na at 2.27 Å. At a charge of +1, with one unpaired electron and 68% of the atoms' spin on one O, it has 1 O at 1.37 Å.", "At a charge of +1, HSE06 leaves a force of 1.6 eV/Å, net of any in the perfect cell, on an atom, so that state might gain up to some tenths of an eV by relaxing.", "The charge −1 is stable by only 0.01 eV, which is within this method's error, so it may not be stable at all. In the study in r²SCAN, the last hole at a charge of +1 is bound hardly more deeply, if at all, than one that traps itself in the perfect crystal, which gains 1.08 eV with its self-interaction avoided. So it may belong or pass to the host, and that charge may not be stable. HSE06 often makes so wide a gap too narrow, by a few tenths of an eV or, in the widest, by over 2 eV, so levels may lie further from one edge or both than is given, and one just inside the true gap may be missed."], "on_the_method": {"known_error": "This sort of defect wasn't checked systematically, but donors' levels deeper than 0.1 eV were 0.3 eV from measured ones on average, and anion vacancies' 0.5 eV."}}, "run_times": {"this_property": ["Our DFT code, r²SCAN single point (20 atoms, 42 k-points): 16 s on 4 vCPUs (Intel Xeon).", "Our DFT code, HSE06 single point with band energies (20 atoms, 30 k-points, bands at 2 k-points): 78 s on 16 vCPUs (Intel Xeon).", "Our DFT code, r²SCAN single point with band energies (20 atoms, 108 k-points, bands at 4 k-points): 22 s on 4 vCPUs (Intel Xeon).", "Our DFT code, r²SCAN DFPT Γ-point phonons, permittivity and Born charges with their ground state (20 atoms, 42 k-points, further k-points of its own for the field's response): 41 s on 16 vCPUs (Intel Xeon).", "pydefect, finite-size charge corrections, 19 runs: 1 to 3 s each on 4 vCPUs (AMD EPYC), summing to 33 s.", "Its runs, timed or not, include those on the perfect crystal, and the semilocal search for the defect's structures."]}}